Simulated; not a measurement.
{"formula": "SrPbF4", "space_group": "P4/mmm", "property": "band gap", "method": {"name": "HSE06, without phonons or spin–orbit coupling, but for the values that name the coupling", "program": "dft", "known_error": "In our tests on ten halides of Tl or Pb, HSE06 without spin–orbit coupling missed the measured gap by 0.3 eV on average, either way."}, "notes": ["The change that spin–orbit coupling makes to the gap is from HSE06 made self-consistent with it.", "In our tests on five halides of Tl or Pb, HSE06's gap with the coupling was 0.4 to 1.0 eV narrower than the measured one."], "values": {"band_gap_eV": 5.61, "gap_type": "indirect", "valence_top_at": "A", "conduction_bottom_at": "Z", "least_direct_gap_eV": 6.43, "least_direct_gap_at": "X", "band_gap_with_spin_orbit_eV": 5.25, "least_direct_gap_with_spin_orbit_eV": 6.04}, "structure": {"cell": {"a": 4.138, "c": 5.864}, "sites": [["Sr", "1a", 0, 0, 0], ["Pb", "1d", 0.5, 0.5, 0.5], ["F", "4i", 0, 0.5, 0.2442]], "relaxed_in": "r²SCAN", "starting_structure": "a calculated one from the Open Quantum Materials Database"}, "ground_state": {"method": "r²SCAN", "program": "dft", "energy_above_hull_meV_per_atom": 0, "band_gap_eV": 4.75, "band_gap_with_spin_orbit_eV": 4.38, "magnetic_order": "none"}, "run_times": {"this_property": ["HSE06 single point with band energies (6 atoms, 64 k-points, bands at 2 k-points): 7 s on 16 vCPUs (Intel Xeon).", "HSE06 single point (6 atoms, 32 k-points): 9 s on 16 vCPUs (Intel Xeon).", "HSE06+SOC single point (6 atoms, 32 k-points): 18 s on 16 vCPUs (Intel Xeon).", "Together these used 9.1 vCPU-minutes."]}}